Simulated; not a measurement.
{"formula": "RbLaPuCl6", "space_group": "P-31c", "property": "band gap", "method": {"name": "HSE06, without phonons or spin–orbit coupling", "program": "dft", "known_error": "We have no test on such magnets, and in our tests on four magnetic dioxides of actinides HSE06 missed the measured gap by 0.3 eV on average."}, "notes": ["Spin–orbit coupling, which is left out, splits the 5f bands of plutonium, and may change this gap markedly.", "HSE06 with spin–orbit coupling isn't set up here for magnets.", "The remaining notes are on the crystal's structure and ground state.", "A partly filled 5f shell has several states in r²SCAN, and a calculation can end in one that is up to 0.1 eV per atom above the lowest, with another gap and another ranking of the magnetic orders.", "r²SCAN puts the filled 5f levels of plutonium too high and the empty ones too low, so the real gap may be much wider than r²SCAN's, as it was by 1.5 to 2 eV in our tests of three dioxides.", "The ground state's two gaps alone don't show whether spin–orbit coupling has inverted the bands.", "r²SCAN+rVV10 can choose the wrong magnetic order, or give one to a crystal that really has none."], "caution": "The crystal's structure or ground state is in some doubt; see the notes after the results.", "values": {"band_gap_eV": 1.67, "gap_type": "direct", "valence_top_at": "M", "conduction_bottom_at": "M", "least_direct_gap_eV": 1.67, "band_gap_with_spin_orbit_eV": null}, "structure": {"cell": {"a": 7.439, "c": 13.037}, "sites": [["Rb", "2b", 0, 0, 0], ["La", "2c", "1/3", "2/3", 0.25], ["Pu", "2d", "2/3", "1/3", 0.25], ["Cl", "12i", 0.0023, 0.3712, 0.131]], "relaxed_in": "r²SCAN+rVV10", "starting_structure": "a calculated one from the Alexandria database"}, "ground_state": {"method": "r²SCAN+rVV10", "program": "dft", "energy_above_hull_meV_per_atom": 101, "band_gap_eV": 0.57, "band_gap_with_spin_orbit_eV": 0.36, "magnetic_order": "ferromagnetic", "kind_of_order_is_decided_in_this_method": false}, "notes_on_the_results": {"notes": ["Both edges belong to the majority spin.", "The valence bands are as high at Γ, to within 0.01 eV.", "The remaining notes are on the crystal's structure and ground state.", "The ground state's moments on plutonium are the spins alone, without the orbital moments that spin–orbit coupling brings. The real moments on plutonium, and their order, may be quite different, or they may vanish.", "The magnetic order is undecided, since the lowest states are too close to rank with confidence. The spins lie 7.4 Å or more apart and hardly couple, so they would be paramagnetic at all but the lowest temperatures."]}, "run_times": {"this_property": ["HSE06 single point with band energies (18 atoms, 18 k-points, bands at 3 k-points, spin-polarised): 4.0 min on 16 vCPUs (AMD EPYC).", "HSE06 single point with band energies (18 atoms, 18 k-points, bands at 3 k-points, spin-polarised): 2.6 min on 32 vCPUs (AMD EPYC).", "PBEsol+U single point, 2 runs (18 atoms, 2×2×2 k-mesh, spin-polarised): 8 s each on 4 vCPUs (AMD EPYC).", "PBEsol+U search for the lowest filling of the orbitals (18 atoms, 2×2×2 k-mesh, spin-polarised, light settings): 9 s on 4 vCPUs (AMD EPYC).", "Together these used 2.5 vCPU-hours."]}}